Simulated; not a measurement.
{"series": "Si(CH3)(CHCH2)* → SiCH3* + CH2CH*, on the clean faces of conductors", "what_changes": "the face", "about": "These values are gathered from the members' own records, and the series may have further members that aren't given here. A pair of members is compared in the methods that have both. The methods disagree on it if two put it in opposite orders, each by more than any stated margin, and it's otherwise too close to tell if one is within that margin. Signs are counted likewise. A percentage is null where the mean size is within the margin. Agreement between methods doesn't show that they're right.", "quantities": [{"quantity": "the reaction's energy, in eV", "methods_and_checks": ["Plane-wave PAW DFT. rev-vdW-DF2 made the structures and vibrations, from starts that learned potentials proposed, and r²SCAN+rVV10, optB88-vdW and RPBE are single points on those structures. optB88-vdW is close kin to rev-vdW-DF2, so their agreement shows little, and RPBE has no dispersion, so it binds large fragments too weakly. A star marks what is adsorbed. Each fragment is alone in its cell on a clean face, where a film that grows is crowded and rough. Energies are electronic, with no zero-point energy unless they say so. Against 9 binding energies of H, O and small molecules on Ru, Rh and Ir, derived from measurements, the mean absolute error was 0.33 eV (29% of the mean size) in rev-vdW-DF2, 0.49 (43%) in r²SCAN+rVV10, 0.33 (29%) in optB88-vdW and 0.29 (25%) in RPBE. In rev-vdW-DF2, all of them were too strong. RPBE's error is mostly that of NH₃ and two alkanes, which it binds too weakly or not at all. In rev-vdW-DF2, 7 differences between them of over 0.2 eV (0.61 on average) were 25% off, and 100% had the right sign. So rev-vdW-DF2 missed our pass mark (0.2 eV and 25%, with differences under 50% off and 85% right in sign). Trends between faces are barely tested. No measured case had a halogen, a precursor or a large ligand, or was on Mo or a compound."], "members": [{"member": "Cu(111)", "rev-vdW-DF2": 0.65, "r²SCAN+rVV10": 0.53, "optB88-vdW": 0.7, "RPBE": 0.65}, {"member": "η₂-CuAl(001)", "rev-vdW-DF2": 0.23, "r²SCAN+rVV10": 0.4, "optB88-vdW": 0.16, "RPBE": 0.13}, {"member": "θ-CuAl₂(001)", "rev-vdW-DF2": -0.21, "r²SCAN+rVV10": -0.31, "optB88-vdW": -0.2, "RPBE": -0.29}, {"member": "θ-CuAl₂(101)", "note": "Si(CH3)(CHCH2)* moves an atom of the slab by 0.9 Å, so it doesn't simply lie on the face as that was cut.", "rev-vdW-DF2": -0.07, "r²SCAN+rVV10": -0.11, "optB88-vdW": -0.02, "RPBE": -0.32}], "agreement": {"margin": 0.05, "all methods but RPBE": {"on_each_member's_sign": {"agree": 3, "disagree": 0, "too_close_to_tell": 1}, "on_each_pair's_order": {"agree": 6, "disagree": 0}}, "all methods": {"on_each_member's_sign": {"agree": 3, "disagree": 0, "too_close_to_tell": 1}, "on_each_pair's_order": {"agree": 5, "disagree": 0, "too_close_to_tell": 1}}, "r²SCAN+rVV10 against rev-vdW-DF2": {"on_each_member's_sign": {"agree": 4, "disagree": 0}, "on_each_pair's_order": {"agree": 6, "disagree": 0}, "mean_difference": -0.0225, "mean_absolute_difference_as_percent_of_the_mean_size": 37.1, "mean_absolute_difference_in_changes_between_members_as_percent_of_their_mean_size": 32.3}, "optB88-vdW against rev-vdW-DF2": {"on_each_member's_sign": {"agree": 3, "disagree": 0, "too_close_to_tell": 1}, "on_each_pair's_order": {"agree": 6, "disagree": 0}, "mean_difference": 0.01, "mean_absolute_difference_as_percent_of_the_mean_size": 15.5, "mean_absolute_difference_in_changes_between_members_as_percent_of_their_mean_size": 13.9}, "RPBE against rev-vdW-DF2": {"on_each_member's_sign": {"agree": 4, "disagree": 0}, "on_each_pair's_order": {"agree": 5, "disagree": 0, "too_close_to_tell": 1}, "mean_difference": -0.107, "mean_absolute_difference_as_percent_of_the_mean_size": 37.1, "mean_absolute_difference_in_changes_between_members_as_percent_of_their_mean_size": 26.7}}}, {"quantity": "the barrier, as the rise from the reactants to the highest of them, the top and the products, in eV", "methods_and_checks": ["Plane-wave PAW DFT. rev-vdW-DF2 made the structures and vibrations, from starts that learned potentials proposed, and r²SCAN+rVV10, optB88-vdW and RPBE are single points on those structures. optB88-vdW is close kin to rev-vdW-DF2, so their agreement shows little, and RPBE has no dispersion, so it binds large fragments too weakly. A star marks what is adsorbed. Each fragment is alone in its cell on a clean face, where a film that grows is crowded and rough. Energies are electronic, with no zero-point energy unless they say so. Against 15 barriers of small molecules on Ru, Rh, Ir and NiAl, derived from measurements (three are those of functionals that match molecular beams, one of them RPBE), the mean absolute error was 0.41 eV (46% of the mean size) in rev-vdW-DF2, 0.50 (55%) in r²SCAN+rVV10, 0.35 (39%) in optB88-vdW and 0.16 (18%) in RPBE. On average rev-vdW-DF2 put the 7 from the gas 0.56 eV (77%) too low, the 5 splittings on the surface 0.29 eV (31%) too low and the 3 recombinations 0.28 eV (22%) too high. In rev-vdW-DF2, 29 differences between them of over 0.2 eV (0.87 on average) were 58% off, and 86% had the right sign. So rev-vdW-DF2 missed our pass mark (0.2 eV and 25%, with differences under 50% off and 85% right in sign). RPBE met it. Trends between faces are barely tested. No measured case had a halogen, a precursor or a large ligand, or was on Mo or a silicide."], "members": [{"member": "Cu(111)", "note": "On a rigid slab the saddle has no imaginary mode, so its lowest one is left out of the rates.", "rev-vdW-DF2": 0.65, "r²SCAN+rVV10": 0.57, "optB88-vdW": 0.7, "RPBE": 0.69}, {"member": "η₂-CuAl(001)", "rev-vdW-DF2": 1.13, "r²SCAN+rVV10": 1.14, "optB88-vdW": 1.17, "RPBE": 0.99}, {"member": "θ-CuAl₂(001)", "rev-vdW-DF2": 0.87, "r²SCAN+rVV10": 0.72, "optB88-vdW": 1.01, "RPBE": 1.05}, {"member": "θ-CuAl₂(101)", "note": "Si(CH3)(CHCH2)* moves an atom of the slab by 0.9 Å, so it doesn't simply lie on the face as that was cut. The top moves an atom of the slab by 0.83 Å, so it doesn't simply lie on the face as that was cut.", "rev-vdW-DF2": 0.63, "r²SCAN+rVV10": 0.68, "optB88-vdW": 0.68, "RPBE": 0.57}], "agreement": {"margin": 0.05, "all methods but RPBE": {"on_each_member's_sign": {"agree": 4, "disagree": 0}, "on_each_pair's_order": {"agree": 4, "disagree": 0, "too_close_to_tell": 2}}, "all methods": {"on_each_member's_sign": {"agree": 4, "disagree": 0}, "on_each_pair's_order": {"agree": 3, "disagree": 2, "too_close_to_tell": 1}}, "r²SCAN+rVV10 against rev-vdW-DF2": {"on_each_member's_sign": {"agree": 4, "disagree": 0}, "on_each_pair's_order": {"agree": 4, "disagree": 0, "too_close_to_tell": 2}, "mean_difference": -0.0425, "mean_absolute_difference_as_percent_of_the_mean_size": 8.8, "mean_absolute_difference_in_changes_between_members_as_percent_of_their_mean_size": 40.1}, "optB88-vdW against rev-vdW-DF2": {"on_each_member's_sign": {"agree": 4, "disagree": 0}, "on_each_pair's_order": {"agree": 5, "disagree": 0, "too_close_to_tell": 1}, "mean_difference": 0.07, "mean_absolute_difference_as_percent_of_the_mean_size": 8.5, "mean_absolute_difference_in_changes_between_members_as_percent_of_their_mean_size": 17.4}, "RPBE against rev-vdW-DF2": {"on_each_member's_sign": {"agree": 4, "disagree": 0}, "on_each_pair's_order": {"agree": 4, "disagree": 1, "too_close_to_tell": 1}, "mean_difference": 0.005, "mean_absolute_difference_as_percent_of_the_mean_size": 12.8, "mean_absolute_difference_in_changes_between_members_as_percent_of_their_mean_size": 61.6}}}]}